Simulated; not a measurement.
{"formula": "BaYCr2O8", "space_group": "C2", "property": "band gap", "method": {"name": "HSE06, without phonons or spin–orbit coupling", "program": "dft", "known_error": "In our tests on 44 magnetic insulators of 3d metals, HSE06 missed the measured gap, mostly an edge of absorption, by 0.7 eV on average, and was usually too wide."}, "notes": ["Whether the gap is direct is judged in the zone of the magnetic cell, which is twice as large as the crystal's primitive cell and folds its bands.", "HSE06 can hold up moments and open a false gap in a compound that is really a metal, as many with one d electron or a mixed valence are.", "The remaining notes are on the crystal's structure and ground state.", "r²SCAN+U can choose the wrong magnetic order, or give one to a crystal that really has none.", "With a U, an order of the d orbitals can distort a crystal far more than it really does."], "values": {"band_gap_eV": 1.75, "gap_type": "indirect", "least_direct_gap_eV": 1.79, "sizes_of_the_largest_moments_within_atomic_spheres_μB": {"Cr": 0.75}}, "structure": {"cell": {"a": 17.82, "b": 5.642, "c": 9.703, "beta": 122.14}, "sites": [["Ba", "2a", 0, 0, 0], ["Ba", "2b", 0, 0.3809, 0.5], ["Y", "4c", 0.2459, 0.4455, 0.7592], ["Cr", "4c", 0.1118, 0.9321, 0.7808], ["Cr", "4c", 0.12, 0.4662, 0.2852], ["O", "4c", 0.0052, 0.9899, 0.6834], ["O", "4c", 0.0136, 0.4422, 0.1753], ["O", "4c", 0.138, 0.6682, 0.7336], ["O", "4c", 0.148, 0.7263, 0.2478], ["O", "4c", 0.1503, 0.94, 0.9844], ["O", "4c", 0.1531, 0.4491, 0.479], ["O", "4c", 0.1577, 0.1574, 0.7312], ["O", "4c", 0.1628, 0.2468, 0.236]], "relaxed_in": "r²SCAN+U (U = 1 eV on Cr)", "starting_structure": "a calculated one from the Alexandria database"}, "ground_state": {"method": "r²SCAN+U", "program": "dft", "energy_above_hull_meV_per_atom": 87, "band_gap_eV": 0.34, "magnetic_order": "antiferromagnetic", "kind_of_order_is_decided_in_this_method": false}, "notes_on_the_results": {"notes": ["The remaining notes are on the crystal's structure and ground state.", "The crystal's relaxation began in space group P-3m1 with 12 atoms in the primitive cell, and didn't keep that symmetry.", "Against the structure on which the magnetic orders were first compared, the lowest one's relaxation shifts atoms by up to 0.41 Å."]}, "run_times": {"this_property": ["HSE06 single point with band energies (48 atoms, 15 k-points, bands at 7 k-points, spin-polarised): 3.1 min on 32 vCPUs (AMD EPYC)."]}}